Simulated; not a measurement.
{"formula": "BiZnO3", "space_group": "P-1", "property": "barrier to an ion's migration", "of": {"ion": "Zn", "charge": 2, "mechanism": "vacancy", "path": "the easiest"}, "method": {"name": "r²SCAN in a supercell, on paths from nudged elastic bands in the learned potential PET-MAD", "program": "The DFT code, with UPET 0.3.1 and ASE 3.30 for the paths", "known_error": "For doubly charged ions in crystals without moments we have compared only four barriers with measurements, which plain r²SCAN missed by 0.1 to 0.3 eV, three of them too low."}, "notes": ["The barrier is the least energy, above the lowest form of one isolated vacancy, at which the hops that were found join into an endless path. The energy to make the vacancy, its binding to other defects, and zero-point motion are left out.", "The supercell has 80 atoms and repeats every 10.9 Å, with the crystal's lattice held. The vacancy is made by removing Zn²⁺, against a uniform background charge, so no polaron goes with it.", "The potential's own figures and the size corrections come from structures that the learned potential PET-MAD relaxed and DFT didn't. The potential was trained on r²SCAN, and has no notion of charge.", "Each energy has its own size correction, for the strain between the defect and its periodic copies, which the potential finds in a cell of 320 atoms. By a sum over point charges, the charge's interaction with its copies makes the barrier too high by about 0.5 eV divided by the static permittivity, which wasn't calculated.", "An element's sites are numbered in the order in which the structure lists them.", "The search follows a limited number of forms and hops, and can miss a lower path.", "Fixed settings of the search for hops, unless a run says otherwise: BFGS relaxes the defect's forms to 0.015 eV/Å or for 150 steps, whichever comes first. Each hop is first relaxed halfway along, in up to 5 of the roomiest ways past the atoms in between. Only hops that may bear on a barrier, and a few more, get a band, by one of those ways. Another way gets one only if its middle lies below that band's top, so a lower way can be missed. A band starts with 5 to 9 images between its ends, and has springs of 1 eV/Å² and the improved tangent. FIRE moves it to 0.3 eV/Å or for 25 steps, and then, with its top image climbing and looser limits for the others, to 0.04 eV/Å or for 80 steps. A band that passes a resting place is split there. A top image that hasn't settled is then moved on its own, by BFGS. A hop is given up if its ends relax to other places, if over 0.12 eV/Å is left on its top image, or if an atom jumps over 2.2 Å between images. In a larger cell BFGS relaxes each form and saddle to 0.01 eV/Å or for 110 steps, with a saddle kept from moving along its unstable mode, or along its band if none is found. It counts as lost there if its fastest atom's distance to one of its 4 nearest neighbours changes by over 0.3 Å. Any band still running 120 minutes into the search is stopped, and so is any relaxation at 180 minutes.", "Fixed settings of the denser bands in PET-MAD: up to 12 hops that still have no saddle, and may decide the easiest path or the barrier that was asked for, get such bands from two starts, and keep the lower. Those have 7 to 35 images between their ends, whatever number the run has set, and springs of 5 eV/Å². FIRE moves them whole for up to 250 steps, and only then do their top images climb, by BFGS. They are given up 220 minutes into the search, and in this potential the search's other two limits on time are 180 minutes longer than usual.", "Fixed settings of DFT's correction of a hop: it takes up to 10 quasi-Newton steps, which start from the potential's force constants and move no atom over 0.2 Å. They end once the next is predicted to change the energy by under 0.02 eV, or 0.06 after the last that is allowed, and that change is added. A saddle whose first forces reach 0.15 eV/Å (rms) is also tested by a step off it, if any step is left.", "The values leave out spin–orbit coupling.", "The remaining notes are on the crystal's structure and ground state.", "The gap of an oxide of Zn, Cd, In or tetravalent Sn in r²SCAN is often half the real one."], "caution": "Some of these results are doubtful; see the notes after them.", "values": {"barrier_eV": 1.98, "path_crosses_the_crystal": "along [110]", "hops_calculated_in_DFT": [{"between": "Zn2 and Zn4", "length_Å": 3.82, "direction": "along [110]", "saddle_above_the_lowest_form_eV": 1.98}, {"between": "Zn1 and Zn2", "length_Å": 4.0, "direction": "along c", "saddle_above_the_lowest_form_eV": 2.21}], "neighbours_of_the_moving_ion": {"at_the_limiting_saddle": "4 O at 1.82 to 2.08 Å", "nearest_other_atom_there": "Bi at 2.84 Å", "nearest_O_there_had_they_not_moved": "1.67 to 2.13 Å", "nearest_O_when_it_is_on_its_lattice_site": "6 at 2.03 to 2.25 Å"}, "size_correction_in_the_barrier_eV": 0.07, "by_the_learned_potential_alone": {"barrier_eV": 2.01, "energies_along_the_limiting_hop_without_size_correction_eV": [0.64, 0.65, 0.7, 0.82, 1.02, 1.34, 1.63, 1.81, 1.9, 1.92, 1.92, 1.95, 1.93, 1.86, 1.8, 1.7, 1.51, 1.27, 1.06, 0.92, 0.86, 0.85, 0.84, 0.83], "limiting_hop_bows_by_Å": 1.1}}, "structure": {"cell": {"a": 5.495, "b": 5.685, "c": 7.997, "alpha": 91.88, "beta": 90.45, "gamma": 93.77}, "sites": [["Bi", "2i", 0.0096, 0.4442, 0.2133], ["Bi", "2i", 0.4919, 0.9465, 0.2765], ["Zn", "1a", 0, 0, 0], ["Zn", "1b", 0, 0, 0.5], ["Zn", "1e", 0.5, 0.5, 0], ["Zn", "1h", 0.5, 0.5, 0.5], ["O", "2i", 0.1114, 0.9082, 0.7275], ["O", "2i", 0.1657, 0.6957, 0.0391], ["O", "2i", 0.1938, 0.6559, 0.3975], ["O", "2i", 0.2814, 0.2384, 0.0989], ["O", "2i", 0.3395, 0.4503, 0.7558], ["O", "2i", 0.3434, 0.1665, 0.4741]], "relaxed_in": "r²SCAN", "starting_structure": "a calculated one from the Alexandria database"}, "ground_state": {"method": "r²SCAN", "program": "dft", "energy_above_hull_meV_per_atom": 70, "magnetic_order": "none"}, "notes_on_the_results": {"notes": ["In PET-MAD the perfect supercell is slightly unstable: relaxed from small random shifts, its atoms end up to 0.28 Å from their sites, and its energy falls by 0.7 meV per atom, or 0.06 eV in all. The hops are those of the distorted supercell, with one of each kind standing for the rest.", "As the potential relaxes it, without DFT, the vacancy is lowest at Zn1. It is 0.67 eV higher at Zn2, 0.74 eV higher at Zn3 and 0.85 eV higher at Zn4.", "The search found no way from Zn1 onto the endless path that is as low as the path itself, whose forms lie about 0.7 eV or more above that one. That difference is part of the barrier, which therefore suits vacancies that have had time to settle among their forms. One that is already on the path moves more easily.", "On the potential's vacancy and saddle, r²SCAN found forces of 0.10 eV/Å (rms). Relaxing them in r²SCAN moved atoms by up to 0.08 Å. That took 1 step for the vacancy and 1 step for the saddle.", "Of 22 candidate hops, the potential has a finished band for 7. The search dropped 2 of the 22 beforehand, for lying over about 5 eV halfway or for sliding to another resting place. With no correction for the cell's size, it has the limiting hop's top at 1.95 eV. The lowest hops that this calculation left to the potential are one from Zn1 to Zn3, of 3.82 Å along [110], with its top at 2.24 eV; one from Zn1 to Zn1, of 5.49 Å along a, at 2.68 eV; one from Zn1 to Zn3, of 4.08 Å along [1 −1 0], at 2.90 eV. Those with no finished band include one from Zn1 to Zn4, of 5.61 Å along [1 1 −1], whose roughly relaxed middle lies at 3.01 eV.", "By the potential alone, on structures that it relaxed and with its size corrections, joining hops into one network in the (1 −1 0) plane takes 0.28 eV more than its own easiest path.", "No barrier is given for all three directions, since DFT didn't settle the saddle in 10 steps from the learned potential's structure.", "In the supercell the potential has 1.95 eV for the saddle that limits its own easiest path, and on the same structures, with no atom moved, a second potential, PET-OMat, has 2.09 eV."]}, "run_times": {"this_property": ["The learned potential PET-MAD, relaxations and nudged elastic bands for a vacancy's hops, then single points of the smaller cell in PET-OMat (79 atoms, at least 7 paths, minima and saddles relaxed again with 319 atoms): 33 min on 16 vCPUs (Intel Xeon).", "The learned potential PET-MAD, finite-difference Hessian to precondition DFT's steps, 3 runs (79 atoms): 63 s to 1.8 min each on 4 vCPUs, summing to 4.0 min.", "r²SCAN single point, 6 runs (79 atoms, 1 k-point, charged cell): 31 to 46 s each on 4 vCPUs (Intel Xeon), summing to 3.8 min.", "Together these used 9.4 vCPU-hours."]}}